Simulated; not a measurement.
{"formula": "CsCaTbCl6", "space_group": "P312", "property": "band gap", "method": {"name": "HSE06, without phonons or spin–orbit coupling", "program": "our DFT code"}, "notes": ["HSE06's band edges were sought on its k-mesh, at points where the ground state's bands lie at or near their edges, and where its own levels pointed to a narrower gap. So a place that symmetry doesn't fix is usually taken from those bands, and is only rough.", "Real 4f levels can lie within the gap, and absorb light below it.", "Coordinates of k are in the reciprocal axes of the conventional cell.", "The remaining notes are on the crystal's structure and ground state.", "Tb is calculated as trivalent, with its 4f electrons held in the core, so their moment and levels are left out. Its PAW file is pslibrary's, regenerated with an added f projector that was set by agreement with VASP."], "structure": {"cell": {"a": 7.076, "c": 7.309}, "sites": [["Cs", "1a", 0, 0, 0], ["Ca", "1d", "1/3", "2/3", 0.5], ["Tb", "1f", "2/3", "1/3", 0.5], ["Cl", "6l", 0.3863, 0.0077, 0.7105]], "relaxed_in": "r²SCAN+rVV10", "starting_structure": "a calculated one from the Alexandria database"}, "values": {"band_gap_eV": 6.95, "gap_type": "indirect", "valence_top_at": "Γ", "conduction_bottom_at": "near k = (0.67, −0.33, 0.44)", "least_direct_gap_eV": 7.01, "least_direct_gap_at": "near k = (0.43, 0, 0)"}, "ground_state": {"method": "r²SCAN+rVV10", "program": "our DFT code", "energy_above_hull_meV_per_atom": 44, "band_gap_eV": 6.04, "magnetic_order_without_4f_moments": "none"}, "notes_on_the_results": {"on_the_method": {"known_error": "In our tests on 19 halides to which it gave over 6 eV, HSE06 was 2 eV narrower than the measured gap on average."}}, "run_times": {"this_property": ["Our DFT code, HSE06 single point with band energies (9 atoms, 3×3×3 k-mesh, bands at 7 k-points): 1.9 min on 16 vCPUs (Intel Xeon)."]}}